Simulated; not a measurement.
{"formula": "CeOI2", "space_group": "R3m", "property": "band gap", "method": {"name": "HSE06, without phonons or spin–orbit coupling, but for the values that name the coupling", "program": "dft", "known_error": "In our three tests on gaps that end in an empty f level, HSE06 without spin–orbit coupling lay 0 to 1.1 eV above the measured optical gap."}, "notes": ["The change that spin–orbit coupling makes to the gap is from HSE06 made self-consistent with it.", "Coordinates of k are in the reciprocal axes of the conventional cell."], "structure": {"cell": {"a": 3.932, "c": 24.424}, "sites": [["Ce", "3a", 0, 0, 0], ["O", "3a", 0, 0, 0.3333], ["I", "3a", 0, 0, 0.57], ["I", "3a", 0, 0, 0.7633]], "relaxed_in": "r²SCAN+rVV10", "starting_structure": "a calculated one from the Alexandria database"}, "values": {"band_gap_eV": 0.93, "gap_type": "direct", "valence_top_at": "Γ", "conduction_bottom_at": "Γ", "least_direct_gap_eV": 0.93, "band_gap_with_spin_orbit_eV": 0.51, "gap_type_with_spin_orbit": "indirect", "least_direct_gap_with_spin_orbit_eV": 0.56}, "ground_state": {"method": "r²SCAN+rVV10", "program": "dft", "energy_above_hull_meV_per_atom": 30, "band_gap_eV": 0.32, "band_gap_with_spin_orbit_eV": 0.0, "magnetic_order": "none"}, "notes_on_the_results": {"notes": ["The conduction bands are as low at a point near k = (0.24, 0, 0.12), to within 0.01 eV.", "The remaining notes are on the crystal's structure and ground state.", "The crystal's relaxation began in space group Cm with 4 atoms in the primitive cell, and ended within 0.03 Å of the higher symmetry of space group R3m.", "Spin–orbit coupling takes the ground state's density of states at the Fermi level from 0.00 to 0.76 per eV per atom."]}, "run_times": {"this_property": ["HSE06 single point with band energies (4 atoms, 147 k-points, bands at 7 k-points): 2.1 min on 16 vCPUs (Intel Xeon).", "HSE06 single point (4 atoms, 147 k-points): 59 s on 16 vCPUs (Intel Xeon).", "HSE06+SOC single point with band energies, 2 runs (4 atoms, 147 k-points): 3.0 min (bands at 2 k-points) and 6.2 min (bands at 5 k-points) on 16 vCPUs.", "Together these used 3.3 vCPU-hours."]}}